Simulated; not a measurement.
{"formula": "Ti4Ni3Zn2", "space_group": "C2/m", "property": "electric field gradients and quadrupole couplings", "method": {"name": "r²SCAN", "program": "our DFT code", "known_error": "In our tests on 74 crystals, none a known magnet or with a U, 83 quadrupole couplings lay typically 10% from the measured ones, but small ones can be far off, and in four salts with nearly degenerate d orbitals Fe's Mössbauer splittings were mostly 1.6 to 3 times too large."}, "notes": ["The gradients are for atoms at rest. Vzz is the tensor's principal value of largest size. A coupling is the size of eQVzz/h, for the isotope's tabulated quadrupole moment Q (Stone, IAEA, INDC(NDS)-0833, 2021). A site's number counts its element's sites in the structure's order.", "The gradients are those of the magnetic state, whose order, uneven filling of the orbitals or slight distortion can give a site a gradient or an asymmetry that the structure's symmetry forbids. Where it makes a site's atoms differ, the largest is given. An NQR line leaves out the hyperfine field of that order, which would split it.", "The remaining notes are on the crystal's structure and ground state.", "r²SCAN can give a metal moments that are too large, or that the real one lacks, and can choose the wrong order."], "caution": "Some of these results are doubtful; see the notes after them.", "structure": {"cell": {"a": 8.639, "b": 3.996, "c": 7.76, "beta": 113.16}, "sites": [["Ti", "4i", 0.0349, 0, 0.3445], ["Ti", "4i", 0.3393, 0, 0.1165], ["Ni", "2a", 0, 0, 0], ["Ni", "4i", 0.3459, 0, 0.456], ["Zn", "4i", 0.3082, 0, 0.7584]], "relaxed_in": "r²SCAN", "starting_structure": "a calculated one from the Alexandria database"}, "values": {"sites": {"Ti1": {"Vzz_1e21_V_per_m2": 0.88, "asymmetry": 0.19, "isotope": "49Ti", "quadrupole_coupling_size_MHz": 5.28, "highest_NQR_line_MHz": 1.13}, "Ti2": {"Vzz_1e21_V_per_m2": -0.59, "asymmetry": 0.43, "isotope": "49Ti", "quadrupole_coupling_size_MHz": 3.53, "highest_NQR_line_MHz": 0.741}, "Ni1": {"Vzz_1e21_V_per_m2": 3.42, "asymmetry": 0.81, "isotope": "61Ni", "quadrupole_coupling_size_MHz": 13.4, "highest_NQR_line_MHz": 7.39}, "Ni2": {"Vzz_1e21_V_per_m2": 2.28, "asymmetry": 0.62, "isotope": "61Ni", "quadrupole_coupling_size_MHz": 8.95, "highest_NQR_line_MHz": 4.75}, "Zn": {"Vzz_1e21_V_per_m2": -2.75, "asymmetry": 0.29, "Vzz_axis": "at 29° to its shortest bond (to Ni)", "isotope": "67Zn", "quadrupole_coupling_size_MHz": 8.12, "highest_NQR_line_MHz": 2.4}}}, "ground_state": {"method": "r²SCAN", "program": "our DFT code", "energy_above_hull_meV_per_atom": 87, "magnetic_order": "ferromagnetic"}, "notes_on_the_results": {"notes": ["The gradient at Ni1 and Ni2 is less sure than the known error says. In our repeats of gradients over 0.3 × 10²¹ V/m² that passed our other checks, our DFT code's and VASP's sizes differed by over a quarter at 17 of 48 sites of Ni and 12 of 44 of Ir, against 4% of all others.", "At Ti1, Ti2, Ni1 and Ni2, a coarser mesh of k-points may change the gradient by up to a quarter, or by 0.04 × 10²¹ V/m² where it is small.", "Where the asymmetry is near 1, Vzz's sign and axis say little."]}, "run_times": {"this_property": ["Our DFT code, r²SCAN single point with electric field gradients, 2 runs (9 atoms, spin-polarised): 3.4 min (1,512 k-points) and 4.3 min (3,375 k-points) on 16 vCPUs (Intel Xeon)."]}}